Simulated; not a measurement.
{"formula": "Ba2GeSb4S10", "space_group": "P4_2/mbc", "property": "point defect", "of": {"defect": "Ge vacancy"}, "method": {"name": "HSE06 supercell at one k-point, with the atoms held where r²SCAN+rVV10 left them after a search in PBEsol, and corrected for its size", "program": "VASP 6.6.1, with our DFT code for the band gap and the permittivities, and pydefect 0.10.1 for the correction"}, "notes": ["Charges from +2 to −4 were calculated, in a supercell of 68 atoms whose images lie 11.4 Å apart. There, at one mean-value k-point, away from Γ, VASP relaxed 29 defect structures with PBEsol, and then, with r²SCAN+rVV10, the best at each charge that the defect held. A relaxation stops, often at its first step in the second functional, once it is predicted to gain under 4 meV more in the first or 8 meV in the second, and that gain is counted. One that runs out of steps may have up to 50 meV left. The size correction (after Kumagai and Oba) uses a static permittivity of 18 to 26 by axis.", "VASP then ran HSE06 on six of the defect's structures and on the perfect cell, with the atoms held. Those are the states that were stable in r²SCAN or might become so, and the hybrid hasn't tested any other charge. The valence-band top is the perfect cell's highest level, moved by r²SCAN's step from its k-point to the true top, and the gap of 1.9 eV is HSE06's by our DFT code. These values leave out spin–orbit coupling, which hardly changes the ground state's gap.", "At a charge of −2 or above, the vacancy's holes can bond the anions around it in many ways. So further starting structures brought those anions together, or moved one towards the empty site. The most promising new structures, if any, were also relaxed in r²SCAN+rVV10, and count where it finds them clearly lower. A still lower one isn't ruled out.", "The remaining notes are on the crystal's structure and ground state.", "The gap in r²SCAN+rVV10 is typically 20 to 30% too narrow, by our tests."], "caution": "Some of these results are doubtful; see the notes after them.", "values": {"host_band_gap_eV": 1.85, "stable_charges": null, "transition_levels": [{"charges": "+2/0", "above_valence_band_eV": null, "below_conduction_band_eV": null}, {"charges": "0/-2", "above_valence_band_eV": null, "below_conduction_band_eV": null}, {"charges": "-2/-4", "above_valence_band_eV": null, "below_conduction_band_eV": null}]}, "structure": {"cell": {"a": 11.393, "c": 13.569}, "sites": [["Ba", "8g", 0.2334, 0.7334, 0.25], ["Ge", "4b", 0, 0, 0.25], ["Sb", "8h", 0.039, 0.845, 0], ["Sb", "8h", 0.1309, 0.4126, 0], ["S", "8h", 0.2306, 0.7437, 0], ["S", "16i", 0.0192, 0.1531, 0.3492], ["S", "16i", 0.021, 0.3185, 0.1335]], "relaxed_in": "r²SCAN+rVV10", "starting_structure": "a measured one from the Crystallography Open Database"}, "ground_state": {"method": "r²SCAN+rVV10", "program": "our DFT code", "energy_above_hull_meV_per_atom": 0, "magnetic_order": "none"}, "notes_on_the_results": {"notes": ["As the Fermi level rises through the gap, the defect's charge seems to go from +2 to 0, then −2, then −4. (+2/0) isn't settled, and came out 0.70 eV above the valence-band top and 1.16 eV below the conduction-band bottom. It takes more than one electron at once (negative U), and there the charge +1 lies 0.36 eV higher. (0/−2) isn't settled, and came out 0.93 eV above the valence-band top and 0.93 eV below the conduction-band bottom. It takes more than one electron at once (negative U), and there the charge −1 lies 0.83 eV higher. (−2/−4) isn't settled: at a charge of −3, the search for a trapped hole found only one that has at most a quarter of its orbital on any one atom, and whose depth this method can't give. Such a carrier can still be a small polaron that one atom shares with its neighbours. By r²SCAN or r²SCAN+rVV10, with the self-interaction taken out, most that we examined had over two thirds of their orbital on seven atoms. Whatever that state's energy, the charges −2 and −4 cross 0.94 eV above the valence-band top and 0.91 eV below the conduction-band bottom. The charge of −2 may not be stable at all, since the state at a charge of −3 may lie lower.", "Counting from the valence-band top, the study from r²SCAN+rVV10's energies, in the same gap, has (+2/0) at 0.61 eV; (0/−2) at 0.82 eV; (−2/−4) unsettled at 0.85 eV. Not all of that study's levels are settled.", "At a charge of −4, its 4 nearest S (at first 2.21 Å away) move about 0.3 Å outwards. At a charge of −2, its 4 nearest S (at first 2.21 Å away) move by up to 0.4 Å outwards and 0.6 Å inwards, and two S have formed a bond of 2.07 Å. At a charge of 0, one S atom nearby moves 1.7 Å towards the site, and then has 2 S at 2.06 Å. At a charge of +2, one S atom nearby moves 2.1 Å, into the empty site, and then has 3 S at 2.05 Å.", "At a charge of +2 it has in effect become S on Ge's site beside a vacancy of S. No barrier to that change was calculated, so a plain vacancy may persist, with other levels. Only the nearest neighbours are listed, so longer bonds may be left out."], "on_the_method": {"known_error": "This sort of defect wasn't checked systematically, but donors' levels deeper than 0.1 eV were 0.3 eV from measured ones on average, and anion vacancies' 0.5 eV."}}, "run_times": {"this_property": ["Our DFT code, r²SCAN single point, 2 runs (68 atoms): 13 s (8 k-points) and 27 s (36 k-points) on 16 vCPUs (AMD EPYC).", "Our DFT code, r²SCAN single point with band energies, 3 runs (68 atoms): from 19 s (8 k-points, bands at 3 k-points) to 44 s (8 k-points, bands at 21 k-points) on 16 vCPUs (AMD EPYC), summing to 94 s.", "Our DFT code, HSE06 single point (68 atoms, 2 k-points): 6.5 min on 32 vCPUs (AMD EPYC).", "Our DFT code, r²SCAN DFPT Γ-point phonons, permittivity and Born charges with their ground state (68 atoms, 3×3×3 k-mesh, further k-points of its own for the field's response): 12 min on 16 vCPUs (AMD EPYC).", "pydefect, finite-size charge corrections, 40 runs: 2 to 6 s each on 4 vCPUs, summing to 1.9 min.", "Its runs, timed or not, include those on the perfect crystal, and the semilocal search for the defect's structures."]}}